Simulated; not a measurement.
{"formula": "AgCuIn2S4", "space_group": "I-42m", "property": "phonon spectrum", "method": {"name": "harmonic phonons by finite displacements in r²SCAN", "program": "The DFT code for the forces and phonopy 4.13 for the interpolation, with our own scripts for the force constants and sums", "known_error": "In our tests of r²SCAN on insulators without moments, the highest optical frequency at Γ, without any longitudinal shift, was typically 1.3% from the measured one (91 crystals) and the entropy at 298 K 1.2% (62), with nine in ten within about 6 and 4%, but one soft polar mode was 30% too low."}, "notes": ["The force constants are from frozen waves at 4 distinct wavevectors, on a superlattice that is at least 11 Å across.", "The LO–TO splitting is from Born charges and ε∞ found by perturbation theory with r²SCAN.", "The sums over the modes are given whether or not the crystal survives to each temperature, and leave out anharmonicity and thermal expansion.", "An instability between the calculated wavevectors could be missed, as could a weak one to a uniform strain.", "The Debye temperature is that of a Debye spectrum with the same mean frequency, and can lie far from the usual one, which rests on the sound waves.", "The dispersion's lines are in the reciprocal axes of the conventional cell, and run from Γ up to the wave that doubles the primitive cell. A point with * is interpolated, which is least sure for the lowest branches, and can make a real mode imaginary. At ζ = 0 the longitudinal modes have their shift for that direction.", "Wavevectors q are in the reciprocal axes of the conventional cell.", "The remaining notes are on the crystal's structure and ground state.", "r²SCAN puts Cu's and Ag's filled d levels too high, so such a compound's gap is typically 0.6 to 1.1 eV too narrow, and can close."], "values": {"has_imaginary_modes": false, "highest_frequency_cm-1": 334, "optical_frequencies_at_gamma_cm-1": [49, 49, 52, 74, 84, 84, 133, 140, 140, 214, 214, 254, 259, 286, 286, 295, 299, 302, 302, 303, 325], "frequencies_at_zone_boundary_cm-1": {"q = (1/2, 1/2, 0)": [38, 39, 44, 45, 50, 52, 75, 75, 122, 125, 131, 143, 220, 223, 248, 268, 281, 284, 284, 291, 293, 308, 320, 334], "q = (1/2, 0, 1/2)": [38, 46, 50, 58, 71, 73, 79, 83, 111, 117, 127, 133, 228, 238, 249, 258, 279, 283, 284, 298, 303, 307, 327, 328], "q = (0, 0, 1)": [40, 42, 42, 52, 52, 64, 73, 73, 104, 107, 146, 146, 224, 224, 247, 273, 278, 289, 289, 295, 295, 306, 317, 329]}, "dispersion_cm-1": {"(ζ, 0, 0)": {"ζ = 0": [0, 0, 0, 49, 49, 52, 74, 84, 84, 133, 140, 140, 214, 231, 254, 259, 286, 294, 295, 299, 302, 303, 325, 325], "ζ = 1/4*": [29, 34, 51, 53, 60, 62, 70, 82, 85, 129, 136, 138, 221, 236, 249, 257, 283, 288, 294, 297, 301, 306, 325, 329], "ζ = 1/2*": [37, 46, 51, 60, 70, 72, 81, 82, 107, 123, 123, 135, 228, 236, 254, 255, 279, 282, 289, 296, 302, 308, 324, 331], "ζ = 3/4*": [39, 44, 48, 61, 65, 67, 73, 76, 109, 112, 137, 141, 225, 228, 251, 267, 277, 284, 289, 295, 300, 306, 325, 326], "ζ = 1": [40, 42, 42, 52, 52, 64, 73, 73, 104, 107, 146, 146, 224, 224, 247, 273, 278, 289, 289, 295, 295, 306, 317, 329]}, "(ζ, ζ, 0)": {"ζ = 0": [0, 0, 0, 49, 49, 52, 74, 84, 84, 133, 140, 140, 214, 231, 254, 259, 286, 294, 295, 299, 302, 303, 325, 325], "ζ = 1/8*": [18, 26, 42, 49, 53, 59, 71, 83, 84, 131, 136, 141, 216, 234, 251, 259, 284, 291, 294, 299, 300, 305, 325, 328], "ζ = 1/4*": [31, 43, 49, 50, 63, 65, 78, 81, 89, 128, 130, 143, 220, 235, 248, 261, 280, 288, 290, 296, 303, 303, 323, 333], "ζ = 3/8*": [38, 42, 47, 49, 57, 60, 69, 79, 112, 125, 131, 143, 223, 226, 248, 266, 280, 283, 291, 292, 295, 306, 321, 334], "ζ = 1/2": [38, 39, 44, 45, 50, 52, 75, 75, 122, 125, 131, 143, 220, 223, 248, 268, 281, 284, 284, 291, 293, 308, 320, 334]}, "(0, 0, ζ)": {"ζ = 0": [0, 0, 0, 49, 49, 52, 74, 84, 84, 135, 140, 140, 214, 214, 254, 271, 286, 286, 299, 302, 302, 303, 310, 325], "ζ = 1/4*": [16, 16, 30, 49, 49, 51, 73, 83, 83, 133, 141, 141, 216, 216, 253, 271, 286, 286, 294, 302, 302, 304, 315, 324], "ζ = 1/2*": [30, 30, 44, 50, 50, 62, 69, 79, 79, 128, 143, 143, 219, 219, 251, 272, 286, 287, 287, 300, 300, 304, 321, 323], "ζ = 3/4*": [39, 39, 42, 52, 52, 66, 75, 75, 86, 120, 145, 145, 223, 223, 248, 272, 281, 288, 288, 297, 297, 305, 318, 328], "ζ = 1": [40, 42, 42, 52, 52, 64, 73, 73, 104, 107, 146, 146, 224, 224, 247, 273, 278, 289, 289, 295, 295, 306, 317, 329]}}, "density_of_states": {"bin_width_cm-1": 20, "percent_of_modes": [0, 5, 13, 13, 3, 3, 10, 2, 0, 0, 0, 8, 5, 6, 15, 7, 8]}, "mean_frequency_cm-1": 181, "mean_frequency_by_element_cm-1": {"Ag": 70, "Cu": 111, "In": 121, "S": 255}, "debye_temperature_of_the_mean_frequency_K": 346, "widest_gap_cm-1": 68, "branch_groups": [{"branches": 12, "range_cm-1": [0, 146], "kinetic_energy_percent": {"In": 42, "Ag": 24, "Cu": 22, "S": 13}}, {"branches": 2, "range_cm-1": [214, 239], "kinetic_energy_percent": {"S": 84}}, {"branches": 10, "range_cm-1": [247, 334], "kinetic_energy_percent": {"S": 88}}], "zero_point_energy_meV_per_atom": 33.6, "vibrational_free_energy_meV_per_atom": {"50 K": 32, "100 K": 27, "200 K": 6, "298 K": -26, "600 K": -165, "1000 K": -409}, "vibrational_entropy_J_per_K_mol_atoms": {"50 K": 6.0, "100 K": 14.0, "200 K": 26.5, "298 K": 35.4, "600 K": 52.1, "1000 K": 64.6}, "isochoric_heat_capacity_J_per_K_mol_atoms": {"50 K": 8.5, "100 K": 14.8, "200 K": 21.0, "298 K": 23.0, "600 K": 24.4, "1000 K": 24.8}, "isochoric_specific_heat_at_298_K_J_per_g_K": 0.348, "mean_on_site_force_constant_N_per_m": {"Ag": 47, "Cu": 59, "In": 148, "S": 134}, "rms_displacement_along_one_axis_at_298_K_Å": {"Ag": 0.169, "Cu": 0.141, "In": 0.11, "S": 0.112}, "rms_displacement_along_one_axis_at_0_K_Å": {"Ag": 0.055, "Cu": 0.056, "In": 0.042, "S": 0.053}, "rms_displacement_by_axis_at_298_K_Å": {"Ag": {"c": 0.186, "perpendicular to c": 0.16}, "Cu": {"c": 0.134, "perpendicular to c": 0.144}, "In": {"c": 0.114, "perpendicular to c": 0.108}, "S": {"c": 0.108, "perpendicular to c": 0.113}}}, "structure": {"cell": {"a": 5.681, "c": 11.296}, "sites": [["Ag", "2a", 0, 0, 0], ["Cu", "2b", 0, 0, 0.5], ["In", "4d", 0, 0.5, 0.25], ["S", "8i", 0.2316, 0.2316, 0.3803]], "relaxed_in": "r²SCAN", "starting_structure": "a calculated one from the Alexandria database"}, "ground_state": {"method": "r²SCAN", "program": "dft", "energy_above_hull_meV_per_atom": 6, "magnetic_order": "none"}, "notes_on_the_results": {"notes": ["The optical frequencies at Γ are without the shift of the longitudinal modes, which takes none above the highest.", "The zone's boundary is listed only where a wave doubles the cell. The softest mode there has 66% of its kinetic energy on Ag, 16% on Cu and 16% on S, and moves the atoms mostly perpendicular to c. Ag moves furthest."]}, "run_times": {"this_property": ["r²SCAN single point (8 atoms, 288 k-points): 23 s on 4 vCPUs (AMD EPYC).", "r²SCAN single point, 34 runs: from 14 s (8 atoms, 288 k-points) to 38 s (16 atoms, 144 k-points) on 16 vCPUs (AMD EPYC), summing to 14 min.", "r²SCAN DFPT permittivity and Born charges with their ground state (8 atoms, 200 k-points, 10×10×10 k-mesh for the density and further k-points of its own for the field's response): 76 s on 16 vCPUs (AMD EPYC).", "phonopy, phonon spectrum and thermal properties from given force constants (8 atoms): 2 s on 4 vCPUs (Intel Xeon).", "phonopy, phonon density of states from given force constants (8 atoms): 2 s on 4 vCPUs (Intel Xeon).", "phonopy, phonon dispersion from given force constants (8 atoms): 1 s on 4 vCPUs (Intel Xeon).", "Together these used 4.2 vCPU-hours."]}}